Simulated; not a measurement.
{"formula": "Ca3Pa2PuP6", "space_group": "C2/m", "property": "electric field gradients and quadrupole couplings", "method": {"name": "r²SCAN", "program": "dft", "known_error": "In our tests on 74 crystals, none a known magnet or with a U, 83 quadrupole couplings lay typically 10% from the measured ones, but small ones can be far off, and in four salts with nearly degenerate d orbitals Fe's Mössbauer splittings were mostly 1.6 to 3 times too large."}, "notes": ["The gradients are for atoms at rest. Vzz is the tensor's principal value of largest size. A coupling is the size of eQVzz/h, for the isotope's tabulated quadrupole moment Q (Stone, IAEA, INDC(NDS)-0833, 2021). A site's number counts its element's sites in the structure's order.", "Spin–orbit coupling is left out, which can move the gradients at and beside Pa and Pu. In our tests it moved some heavy elements' by next to nothing, and Bi's in Bi₂Se₃ by over half.", "The gradients are those of the magnetic state, whose order, uneven filling of the orbitals or slight distortion can give a site a gradient or an asymmetry that the structure's symmetry forbids. Where it makes a site's atoms differ, the largest is given. An NQR line leaves out the hyperfine field of that order, which would split it.", "The remaining notes are on the crystal's structure and ground state.", "Few compounds of Pa have been made, so a missing competing phase is likelier than usual.", "A partly filled 5f shell has several states in r²SCAN, and a calculation can end in one that is up to 0.1 eV per atom above the lowest, with another gap and another ranking of the magnetic orders. In our tests, r²SCAN's volumes for metals with moments on plutonium ran from 6% too small to 10% too large.", "The ground state's moments on plutonium are the spins alone, without the orbital moments that spin–orbit coupling brings. The real moments on plutonium, and their order, may be quite different, and in many such metals they vanish.", "DFT can miss strong correlation in the 5f bands of protactinium and plutonium, so the real states at the Fermi level may be quite different.", "r²SCAN can give a metal moments that are too large, or that the real one lacks, and can choose the wrong order."], "caution": "Some of these results are doubtful; see the notes after them.", "values": {"sites": {"Ca1": {"Vzz_1e21_V_per_m2": -1.15, "asymmetry": 0.03, "Vzz_axis": "at 19° to its shortest bond (to P)", "isotope": "43Ca", "quadrupole_coupling_size_MHz": 1.13, "highest_NQR_line_MHz": 0.243}, "Ca2": {"Vzz_1e21_V_per_m2": -0.76, "asymmetry": 0.44, "Vzz_axis": "at 45° to its shortest bond (to P)", "isotope": "43Ca", "quadrupole_coupling_size_MHz": 0.75, "highest_NQR_line_MHz": 0.158}, "Pa": {"Vzz_1e21_V_per_m2": null}, "Pu": {"Vzz_1e21_V_per_m2": null}, "P1": {"Vzz_1e21_V_per_m2": -0.89, "asymmetry": 0.7}, "P2": {"Vzz_1e21_V_per_m2": -0.87, "asymmetry": 0.85}}}, "structure": {"cell": {"a": 7.075, "b": 12.26, "c": 7.051, "beta": 109.58}, "sites": [["Ca", "2a", 0, 0, 0], ["Ca", "4g", 0, 0.3353, 0], ["Pa", "4h", 0, 0.167, 0.5], ["Pu", "2d", 0, 0.5, 0.5], ["P", "4i", 0.2337, 0, 0.7317], ["P", "8j", 0.2484, 0.3284, 0.7307]], "relaxed_in": "r²SCAN", "starting_structure": "a calculated one from the Alexandria database"}, "ground_state": {"method": "r²SCAN", "program": "dft", "energy_above_hull_meV_per_atom": 18, "magnetic_order": "ferromagnetic"}, "notes_on_the_results": {"notes": ["In 10²¹ V/m², Vzz comes out as +10.1 (asymmetry 0.01) at Pa and +14.7 (asymmetry 0.03) at Pu. That isn't given as a value, since the f shell may be partly filled, and this calculation can't be relied on for which of its orbitals are filled.", "At P1 and P2, a coarser mesh of k-points may change the gradient by up to a quarter, or by 0.04 × 10²¹ V/m² where it is small.", "Where the asymmetry is near 1, Vzz's sign and axis say little."]}, "run_times": {"this_property": ["r²SCAN single point with electric field gradients, 2 runs (12 atoms, spin-polarised): 2.5 min (288 k-points) and 6.5 min (9×9×9 k-mesh) on 16 vCPUs (Intel Xeon)."]}}